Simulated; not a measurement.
{"formula": "Sr2IrSi", "space_group": "Amm2", "property": "plasma frequency and Fermi velocity", "method": {"name": "r²SCAN", "program": "The DFT code and BoltzTraP2 26.3.1", "known_error": "In our tests on 28 metals, its plasma frequencies missed the measured ones by 13% in the median and were mostly too high, most of all in the magnets Fe and FeSn, at 1.7 and 2.6 times the measured."}, "notes": ["BoltzTraP2 interpolated the bands from 316 irreducible k-points. The sums over the Fermi surface are at 300 K, without spin–orbit coupling. The plasma frequency is Drude's, unscreened. All electrons are taken to have one mean free path λ, which isn't calculated. Correlations that make electrons heavier are left out."], "caution": "The crystal's structure or ground state is in some doubt; see the notes after the results.", "values": {"plasma_frequency_eV": 3.62, "rms_fermi_velocity_1e5_m_per_s": 5.68, "resistivity_times_mean_free_path_1e-16_ohm_m2": 23.1, "lowest_plasma_frequency_eV": 1.72, "highest_plasma_frequency_eV": 5.76, "resistivity_times_mean_free_path_along_best_axis_1e-16_ohm_m2": 9.9, "resistivity_times_mean_free_path_along_worst_axis_1e-16_ohm_m2": 74.6}, "structure": {"cell": {"a": 4.226, "b": 4.835, "c": 10.839}, "sites": [["Sr", "2a", 0, 0, 0], ["Sr", "2b", 0.5, 0, 0.2903], ["Ir", "2a", 0, 0, 0.6906], ["Si", "2b", 0.5, 0, 0.6011]], "relaxed_in": "r²SCAN", "starting_structure": "a calculated one from the Open Quantum Materials Database"}, "ground_state": {"method": "r²SCAN", "program": "dft", "energy_above_hull_meV_per_atom": 57, "magnetic_order": "none"}, "notes_on_the_results": {"notes": ["The plasma frequency is 5.76 eV along a, 1.80 along b and 1.72 along c, with a root mean square of 3.62. On their own k-mesh, these sums have 0.43 states per eV and atom at the Fermi level.", "The resistivity times λ is 9.90 × 10⁻¹⁶ Ω m² along a, 64.2 along b and 74.6 along c, with a harmonic mean of 23.1.", "The remaining notes are on the crystal's structure and ground state.", "Another structure of this formula, one from Alexandria in space group R3m, lies 52 meV per atom below the crystal."]}, "run_times": {"this_property": ["r²SCAN single point with band energies, 3 runs (4 atoms, 420 k-points): from 25 s (bands at 316 k-points) to 64 s (bands at 320 k-points) on 4 vCPUs (Intel Xeon), summing to 2.1 min.", "BoltzTraP2, band interpolation and Boltzmann transport, 2 runs (4 atoms, 3 bands): 4 s (125 irreducible k-points) and 4 s (316 irreducible k-points) on 4 vCPUs (AMD EPYC).", "Together these used 9.1 vCPU-minutes."]}}